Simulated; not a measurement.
{"formula": "Ti4Pd2Pt3", "space_group": "C2/m", "property": "electric field gradients and quadrupole couplings", "method": {"name": "r²SCAN", "program": "our DFT code", "known_error": "These runs use our DFT code's usual PAW data, as the ground state did."}, "notes": ["The gradients are for atoms at rest. Vzz is the tensor's principal value of largest size. A coupling is the size of eQVzz/h, for the isotope's tabulated quadrupole moment Q (Stone, IAEA, INDC(NDS)-0833, 2021). A site's number counts its element's sites in the structure's order.", "Spin–orbit coupling is left out, which can move the gradients at and beside Pt. In our tests it moved some heavy elements' by next to nothing, and Bi's in Bi₂Se₃ by over half.", "The gradients are those of the magnetic state, whose order, uneven filling of the orbitals or slight distortion can give a site a gradient or an asymmetry that the structure's symmetry forbids. Where it makes a site's atoms differ, the largest is given. An NQR line leaves out the hyperfine field of that order, which would split it.", "The remaining notes are on the crystal's structure and ground state.", "r²SCAN can give a metal moments that are too large, or that the real one lacks, and can choose the wrong order."], "caution": "Some of these results are doubtful; see the notes after them.", "structure": {"cell": {"a": 8.666, "b": 4.015, "c": 8.234, "beta": 104.07}, "sites": [["Ti", "4i", 0.0236, 0, 0.346], ["Ti", "4i", 0.335, 0, 0.111], ["Pd", "4i", 0.3323, 0, 0.7832], ["Pt", "2a", 0, 0, 0], ["Pt", "4i", 0.3373, 0, 0.4296]], "relaxed_in": "r²SCAN", "starting_structure": "a calculated one from the Alexandria database"}, "values": {"sites": {"Ti1": {"Vzz_1e21_V_per_m2": -1.08, "asymmetry": 0.13, "isotope": "49Ti", "quadrupole_coupling_size_MHz": 6.45, "highest_NQR_line_MHz": 1.38}, "Ti2": {"Vzz_1e21_V_per_m2": -1.24, "asymmetry": 0.35, "isotope": "49Ti", "quadrupole_coupling_size_MHz": 7.42, "highest_NQR_line_MHz": 1.57}, "Pd": {"Vzz_1e21_V_per_m2": 9.75, "asymmetry": 0.2, "isotope": "105Pd", "quadrupole_coupling_size_MHz": 156, "highest_NQR_line_MHz": 46.3}, "Pt1": {"Vzz_1e21_V_per_m2": 6.04, "asymmetry": 0.24, "Vzz_axis": "along b"}, "Pt2": {"Vzz_1e21_V_per_m2": 9.05, "asymmetry": 0.39, "Vzz_axis": "at 24° to its shortest bond (to Ti)"}}}, "ground_state": {"method": "r²SCAN", "program": "our DFT code", "energy_above_hull_meV_per_atom": 54, "magnetic_order": "antiferromagnetic", "kind_of_order_is_decided_in_this_method": false}, "notes_on_the_results": {"notes": ["By Löwdin's projections in our DFT code, Pt1's d orbitals hold 8.92 electrons, and dxy + dx²−y² − (dxz + dyz)/2 − dz² is 0.00, with z along the axis of Vzz; Pt2's d orbitals hold 8.93 electrons, and dxy + dx²−y² − (dxz + dyz)/2 − dz² is 0.00, with z along the axis of Vzz. These counts move charge from anions to cations, so they compare only between sites with like neighbours, and to about 0.03 electron. A positive imbalance makes Vzz more positive, but uneven p orbitals, which aren't counted, often outweigh it.", "The gradient at Pd, Pt1 and Pt2 is what is left of large parts that cancel. In our repeats of gradients over 0.3 × 10²¹ V/m² that passed our other checks, our DFT code's and VASP's sizes differed by over a quarter at 3 of 36 sites of Pd.", "At Ti1, Ti2 and Pd, a coarser mesh of k-points may change the gradient by up to a quarter, or by 0.04 × 10²¹ V/m² where it is small.", "We haven't compared a gradient at Pt1 and Pt2 with measurement, so the known error doesn't cover it.", "The remaining notes are on the crystal's structure and ground state.", "The magnetic order is undecided, since the lowest states are too close to rank with confidence."]}, "run_times": {"this_property": ["Our DFT code, r²SCAN single point with electric field gradients (18 atoms, 768 k-points, spin-polarised): 11 min on 16 vCPUs (Intel Xeon).", "Our DFT code, r²SCAN single point with electric field gradients on a coarser k-mesh as a check (18 atoms, 405 k-points, spin-polarised): 2.2 min on 16 vCPUs (Intel Xeon).", "Our DFT code, r²SCAN single point (18 atoms, 392 k-points, spin-polarised): 2.4 min on 16 vCPUs (AMD EPYC).", "Together these used 4.0 vCPU-hours."]}}